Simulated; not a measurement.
{"series": "direct exchange between the top two layers, as the strain changes (dopant: C; crystal: Si; face: (001)-2×1; cover: none)", "what_changes": "the strain", "about": "These values are gathered from the members' own records, and the series may have further members that aren't given here. A pair of members is compared in the methods that have both. The methods disagree on it if two put it in opposite orders, each by more than any stated margin, and it's otherwise too close to tell if one is within that margin. Signs are counted likewise. A percentage is null where the mean size is within the margin. Agreement between methods doesn't show that they're right.", "quantities": [{"quantity": "the barrier from the lowest earlier minimum on the surface to the saddle, in eV", "methods_and_checks": ["Plane-wave PAW DFT on slabs in the DFT code, with no zero-point terms. A learned potential proposed the structures, r²SCAN+rVV10 converged them, and any other method is a single point on those. This sort of step hasn't been checked against measurements. Where 17 of our saddles' energies from the gas were set against experiments, mostly for small molecules on silicon and metals, r²SCAN+rVV10 was off by 0.38 eV on average (70% of their mean size), and too low in 16. On the same structures the error was 0.30 eV (55%) in rev-vdW-DF2, 0.28 eV (51%) in RPBE. RPBE has no dispersion term, so can put a state that dispersion binds, as it does a large adsorbed molecule, far too high. The methods' agreement is therefore also counted without it."], "members": [{"member": "strained by −3.0% in its plane", "note": "Its own record lists a doubt. In one of its states a bare dimer is flat, and the methods disagree on what that costs.", "r²SCAN+rVV10": 2.68, "HSE06-D3(BJ)": 2.89, "rev-vdW-DF2": 2.64, "RPBE": 2.74}, {"member": "strained by −1.5% in its plane", "note": "Its own record lists a doubt. In one of its states a bare dimer is flat, and the methods disagree on what that costs.", "r²SCAN+rVV10": 2.19, "HSE06-D3(BJ)": 2.43, "rev-vdW-DF2": 2.18, "RPBE": 2.29}, {"member": "none", "note": "Its own record lists a doubt. In one of its states a bare dimer is flat, and the methods disagree on what that costs.", "r²SCAN+rVV10": 1.84, "HSE06-D3(BJ)": 2.01, "rev-vdW-DF2": 1.79, "RPBE": 1.89}, {"member": "strained by +1.5% in its plane", "note": "Its own record lists a doubt.", "r²SCAN+rVV10": 1.52, "HSE06-D3(BJ)": 1.68, "rev-vdW-DF2": 1.54, "RPBE": 1.63}, {"member": "strained by +3.0% in its plane", "note": "Its own record lists a doubt. In one of its states a bare dimer is flat, and the methods disagree on what that costs.", "r²SCAN+rVV10": 1.32, "HSE06-D3(BJ)": 1.37, "rev-vdW-DF2": 1.36, "RPBE": 1.42}], "agreement": {"margin": 0.03, "all methods but RPBE": {"on_each_member's_sign": {"agree": 5, "disagree": 0}, "on_each_pair's_order": {"agree": 10, "disagree": 0}}, "all methods": {"on_each_member's_sign": {"agree": 5, "disagree": 0}, "on_each_pair's_order": {"agree": 10, "disagree": 0}}, "HSE06-D3(BJ) against r²SCAN+rVV10": {"on_each_member's_sign": {"agree": 5, "disagree": 0}, "on_each_pair's_order": {"agree": 10, "disagree": 0}, "mean_difference": 0.166, "mean_absolute_difference_as_percent_of_the_mean_size": 8.7, "mean_absolute_difference_in_changes_between_members_as_percent_of_their_mean_size": 12.7}, "rev-vdW-DF2 against r²SCAN+rVV10": {"on_each_member's_sign": {"agree": 5, "disagree": 0}, "on_each_pair's_order": {"agree": 10, "disagree": 0}, "mean_difference": -0.008, "mean_absolute_difference_as_percent_of_the_mean_size": 1.7, "mean_absolute_difference_in_changes_between_members_as_percent_of_their_mean_size": 7.1}, "RPBE against r²SCAN+rVV10": {"on_each_member's_sign": {"agree": 5, "disagree": 0}, "on_each_pair's_order": {"agree": 10, "disagree": 0}, "mean_difference": 0.084, "mean_absolute_difference_as_percent_of_the_mean_size": 4.4, "mean_absolute_difference_in_changes_between_members_as_percent_of_their_mean_size": 4.7}}}, {"quantity": "the largest rise on the whole way from the reactants to the products, any desorption included, in eV", "methods_and_checks": ["Plane-wave PAW DFT on slabs in the DFT code, with no zero-point terms. A learned potential proposed the structures, r²SCAN+rVV10 converged them, and any other method is a single point on those. This sort of step hasn't been checked against measurements. Where 17 of our saddles' energies from the gas were set against experiments, mostly for small molecules on silicon and metals, r²SCAN+rVV10 was off by 0.38 eV on average (70% of their mean size), and too low in 16. On the same structures the error was 0.30 eV (55%) in rev-vdW-DF2, 0.28 eV (51%) in RPBE. RPBE has no dispersion term, so can put a state that dispersion binds, as it does a large adsorbed molecule, far too high. The methods' agreement is therefore also counted without it."], "members": [{"member": "strained by −3.0% in its plane", "note": "Its own record lists a doubt. In one of its states a bare dimer is flat, and the methods disagree on what that costs.", "r²SCAN+rVV10": 2.68, "HSE06-D3(BJ)": 2.89, "rev-vdW-DF2": 2.64, "RPBE": 2.74}, {"member": "strained by −1.5% in its plane", "note": "Its own record lists a doubt. In one of its states a bare dimer is flat, and the methods disagree on what that costs.", "r²SCAN+rVV10": 2.19, "HSE06-D3(BJ)": 2.43, "rev-vdW-DF2": 2.18, "RPBE": 2.29}, {"member": "none", "note": "Its own record lists a doubt. In one of its states a bare dimer is flat, and the methods disagree on what that costs.", "r²SCAN+rVV10": 1.84, "HSE06-D3(BJ)": 2.01, "rev-vdW-DF2": 1.79, "RPBE": 1.89}, {"member": "strained by +1.5% in its plane", "note": "Its own record lists a doubt.", "r²SCAN+rVV10": 1.52, "HSE06-D3(BJ)": 1.68, "rev-vdW-DF2": 1.54, "RPBE": 1.63}, {"member": "strained by +3.0% in its plane", "note": "Its own record lists a doubt. In one of its states a bare dimer is flat, and the methods disagree on what that costs.", "r²SCAN+rVV10": 1.32, "HSE06-D3(BJ)": 1.37, "rev-vdW-DF2": 1.36, "RPBE": 1.42}], "agreement": {"margin": 0.03, "all methods but RPBE": {"on_each_member's_sign": {"agree": 5, "disagree": 0}, "on_each_pair's_order": {"agree": 10, "disagree": 0}}, "all methods": {"on_each_member's_sign": {"agree": 5, "disagree": 0}, "on_each_pair's_order": {"agree": 10, "disagree": 0}}, "HSE06-D3(BJ) against r²SCAN+rVV10": {"on_each_member's_sign": {"agree": 5, "disagree": 0}, "on_each_pair's_order": {"agree": 10, "disagree": 0}, "mean_difference": 0.166, "mean_absolute_difference_as_percent_of_the_mean_size": 8.7, "mean_absolute_difference_in_changes_between_members_as_percent_of_their_mean_size": 12.7}, "rev-vdW-DF2 against r²SCAN+rVV10": {"on_each_member's_sign": {"agree": 5, "disagree": 0}, "on_each_pair's_order": {"agree": 10, "disagree": 0}, "mean_difference": -0.008, "mean_absolute_difference_as_percent_of_the_mean_size": 1.7, "mean_absolute_difference_in_changes_between_members_as_percent_of_their_mean_size": 7.1}, "RPBE against r²SCAN+rVV10": {"on_each_member's_sign": {"agree": 5, "disagree": 0}, "on_each_pair's_order": {"agree": 10, "disagree": 0}, "mean_difference": 0.084, "mean_absolute_difference_as_percent_of_the_mean_size": 4.4, "mean_absolute_difference_in_changes_between_members_as_percent_of_their_mean_size": 4.7}}}, {"quantity": "the reaction energy, in eV", "methods_and_checks": ["Plane-wave PAW DFT on slabs in the DFT code, with no zero-point terms. A learned potential proposed the structures, r²SCAN+rVV10 converged them, and any other method is a single point on those. This sort of step hasn't been checked against measurements. Where 17 of our saddles' energies from the gas were set against experiments, mostly for small molecules on silicon and metals, r²SCAN+rVV10 was off by 0.38 eV on average (70% of their mean size), and too low in 16. On the same structures the error was 0.30 eV (55%) in rev-vdW-DF2, 0.28 eV (51%) in RPBE. RPBE has no dispersion term, so can put a state that dispersion binds, as it does a large adsorbed molecule, far too high. The methods' agreement is therefore also counted without it."], "members": [{"member": "strained by −3.0% in its plane", "note": "Its own record lists a doubt. In one of its states a bare dimer is flat, and the methods disagree on what that costs.", "r²SCAN+rVV10": -0.3, "HSE06-D3(BJ)": -0.31, "rev-vdW-DF2": -0.17, "RPBE": -0.19}, {"member": "strained by −1.5% in its plane", "note": "Its own record lists a doubt. In one of its states a bare dimer is flat, and the methods disagree on what that costs.", "r²SCAN+rVV10": -0.48, "HSE06-D3(BJ)": -0.48, "rev-vdW-DF2": -0.34, "RPBE": -0.35}, {"member": "none", "note": "Its own record lists a doubt. In one of its states a bare dimer is flat, and the methods disagree on what that costs.", "r²SCAN+rVV10": -0.55, "HSE06-D3(BJ)": -0.59, "rev-vdW-DF2": -0.44, "RPBE": -0.47}, {"member": "strained by +1.5% in its plane", "note": "Its own record lists a doubt.", "r²SCAN+rVV10": -0.56, "HSE06-D3(BJ)": -0.56, "rev-vdW-DF2": -0.44, "RPBE": -0.45}, {"member": "strained by +3.0% in its plane", "note": "Its own record lists a doubt. In one of its states a bare dimer is flat, and the methods disagree on what that costs.", "r²SCAN+rVV10": -0.61, "HSE06-D3(BJ)": -0.63, "rev-vdW-DF2": -0.49, "RPBE": -0.46}], "agreement": {"margin": 0.03, "all methods but RPBE": {"on_each_member's_sign": {"agree": 5, "disagree": 0}, "on_each_pair's_order": {"agree": 9, "disagree": 0, "too_close_to_tell": 1}}, "all methods": {"on_each_member's_sign": {"agree": 5, "disagree": 0}, "on_each_pair's_order": {"agree": 7, "disagree": 0, "too_close_to_tell": 3}}, "HSE06-D3(BJ) against r²SCAN+rVV10": {"on_each_member's_sign": {"agree": 5, "disagree": 0}, "on_each_pair's_order": {"agree": 9, "disagree": 0, "too_close_to_tell": 1}, "mean_difference": -0.014, "mean_absolute_difference_as_percent_of_the_mean_size": 2.8, "mean_absolute_difference_in_changes_between_members_as_percent_of_their_mean_size": 14.3}, "rev-vdW-DF2 against r²SCAN+rVV10": {"on_each_member's_sign": {"agree": 5, "disagree": 0}, "on_each_pair's_order": {"agree": 9, "disagree": 0, "too_close_to_tell": 1}, "mean_difference": 0.124, "mean_absolute_difference_as_percent_of_the_mean_size": 24.8, "mean_absolute_difference_in_changes_between_members_as_percent_of_their_mean_size": 10.0}, "RPBE against r²SCAN+rVV10": {"on_each_member's_sign": {"agree": 5, "disagree": 0}, "on_each_pair's_order": {"agree": 7, "disagree": 0, "too_close_to_tell": 3}, "mean_difference": 0.116, "mean_absolute_difference_as_percent_of_the_mean_size": 23.2, "mean_absolute_difference_in_changes_between_members_as_percent_of_their_mean_size": 22.9}}}]}